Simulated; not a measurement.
{"subject": "AlN with Si on 1.39% of the Al sites (6.7×10²⁰ cm⁻³)", "series": ["Dopants on 1.39% of the Al sites of AlN (6.7×10²⁰ cm⁻³)", "Si on Al in AlN"], "host": {"name": "AlN", "space_group": "P6_3mc", "conventional_vectors_ang": {"a": [3.107, 0.0, 0.0], "b": [-1.554, 2.691, 0.0], "c": [0.0, 0.0, 4.979]}, "about": "Its lattice was relaxed beforehand in our DFT code, with r²SCAN.", "conduction_edge_at": "Γ", "valence_edge_at": "Γ"}, "cell": {"about": "One neutral dopant in a periodic cell with the undoped lattice, so the dopants form an ordered array, all of them substitutional, with no pairs, clusters or compensating defects. It doesn't show whether so much can be dissolved, or how much of it would be active in a real sample. In particular, one neutral dopant can't form a negative DX centre by taking another's electron.", "formula": "Al71N72Si", "nearest_dopants_apart_ang": 10.8, "vectors_ang": [[9.321, -5.382, 0.0], [0.0, -10.763, 0.0], [0.0, 0.0, -14.937]]}, "structure": {"method": "r²SCAN in VASP 6.6.1 (our patched build), on a k-mesh of 3×3×3, through Γ, with our own optimiser. PBEsol first relaxed 6 starts with no symmetry in a cell of 72 atoms: the dopant on its site, with its neighbours moved out or in, with a bond broken in either of two ways, and shaken. r²SCAN then relaxed the lowest few there, each with the symmetry that it nearly had, and the best once more with no symmetry and a bond stretched. The lowest, and up to three others that might be lower at this concentration, were then relaxed in this cell. A form with less symmetry is taken only if it's lower by about 0.03 eV. In r²SCAN, a dopant whose valence differs from the replaced atom's began with a moment, and unless one is given lost it, or was lower without it. A hybrid's own relaxation, which wasn't run, might trap a carrier that this leaves free.", "site": "Al site, beside 4 N", "point_group": "m", "keeps_the_site's_symmetry": false, "dopant's_move_ang": 0.21, "bonds_ang": ["N 1.802", "N 1.802", "N 1.811", "N 1.912"], "moment_bohr_magnetons": 1.0, "the_replaced_atom's_bonds_ang": ["N 1.888", "N 1.888", "N 1.888", "N 1.900"], "atoms_near_the_dopant_ang": ["Si 0.000 0.000 0.000", "N 1.548 -0.610 -0.691", "N -1.548 -0.610 -0.691", "N 0.000 0.221 1.798", "N 0.000 1.818 -0.592", "Al 1.445 -2.433 -0.027", "Al -1.445 -2.433 -0.027", "Al 1.559 -0.705 2.433", "Al -1.559 -0.705 2.433", "Al 1.559 -0.682 -2.592", "Al -1.559 -0.682 -2.592", "Al 3.128 0.228 -0.069", "Al -3.128 0.228 -0.069", "Al 0.000 2.017 2.427", "N 0.000 0.191 -3.174", "Al 0.000 1.949 -2.528", "Al 1.555 2.843 -0.054", "Al -1.555 2.843 -0.054", "N 1.563 -2.495 1.874", "N -1.563 -2.495 1.874", "N 0.000 -3.448 -0.693", "N 3.101 0.200 1.831", "N -3.101 0.200 1.831", "N 1.555 2.890 1.840", "N -1.555 2.890 1.840", "N 3.132 2.007 -0.651", "N -3.132 2.007 -0.651", "Al 0.000 -3.387 2.439"], "other_forms": [{"energy_over_it_eV": 0.15, "site": "Al site, beside 4 N", "point_group": "3m", "keeps_the_site's_symmetry": true, "dopant's_move_ang": 0.01, "bonds_ang": ["N 1.779", "N 1.779", "N 1.779", "N 1.783"]}], "notes": ["Another site or form lies close, and the other methods might prefer it."]}, "lattice_strain": {"method": "r²SCAN in VASP 6.6.1 (our patched build): the doped cell's stress, less the undoped cell's and corrected for the plane waves' cutoff and the forces left on its atoms, over the host's stiffness. This is the strain that would free the cell, to first order, averaged over the dopant's orientations. It includes the free carriers' own effect. The bands below are at the undoped lattice, and the gap's further change is the undoped host's under this strain, in r²SCAN.", "known_error": "Against measured lattices, for 17 dopants in Si, Ge, diamond, GaAs, GaSb and two oxides, the median error in the strain over the dopants' density was 0.25 Å³, or 9%, with every sign right, which passed our check. In those oxides, Nb's in SrTiO₃ was 1% too large, and Sn's in In₂O₃ 37% too small. It has no layered host.", "mean_linear_strain_percent": -0.03, "by_axis_percent": {"across c": -0.102, "along c": 0.114}, "linear_strain_over_the_dopants'_density_ang3": -0.44, "gap's_further_change_eV": 0.02}, "bands": {"method": "Each method is a self-consistent run in VASP 6.6.1 (our patched build) on the structure above, with a Gaussian smearing of 0.08 eV and no spin–orbit coupling. Our own script unfolds its orbitals by projecting them on the host's Bloch states. A doped cell's band edge is where most of the weight of the host's edge state has gone, so the dopant's own states may lie in the gap beyond it. Where the dopant splits degenerate states, an edge or valley is the mean of those that fold onto one k-point of the cell. Changes are from the same cell with no dopant, and an edge's own shift is against the mean potential at the cores of the host's atoms beyond the dopant's neighbours. A share on an atom is that of the weight within all the atoms' spheres. Carriers count as free where over half of their orbital (or 35%, if that gives a whole number of them) lies on the host's few states nearest the edge, or nearly all on its nearest dozen, and the edge itself holds some. Two filled orbitals that share one such state evenly count as one. The plane waves reach 430 eV, with the PAW files Al_GW, N_GW and Si_GW. The array folds host states near the conduction edge onto each other, and the dopant's self-consistent potential mixes them. The scattering potential is the root-mean-square matrix element between those that first become nearly level, about 0.50 eV from the edge and 0.42 Å⁻¹ apart, times the cell's volume. Where a second band is nearly level at the same wavevector, the mean includes the element with it too, which may be zero by symmetry. In the Born approximation the rate of scattering between them goes as its square. It isn't a mobility, and says nothing of scattering between other states. It's left out where the dopant mixes them strongly with further levels. Levels are from the doped cell's valence edge, and their ranges are over the k-points that were run. The dopant's own are the states with over a quarter of their weight on it, within the energies that were looked at.", "known_error": "Which of a dopant's carriers are bound, and its own levels, weren't checked against measurements, and one dopant in a cell can't be a mixture of charge states. Mo on 6.25% of In₂O₃'s In sites has no free electrons here in HSE06, though measured Mo-doped films have 2 to 5×10²⁰ cm⁻³. In our tests on F in ZnO and Al in Si, a cutoff of 620 eV with finer grids moved the meta-GGAs' change of gap, Fermi level and mass by at most 1%. For Al in 54 atoms of Si, a finer k-mesh moved HSE06's by 3%, 1% and under 1%. The array's shape matters. For 147 dopants in two shapes of cell, scaled to one concentration, r²SCAN's change of gap differed by a median of 0.012 eV (28% of it), and for one in ten by over 0.04 eV, or more than its own size.", "r²SCAN, a meta-GGA": {"k_mesh": "3×3×3, through Γ", "spin": "It was started with a moment, and the array's moments are all parallel. An edge's level is the two spins' mean.", "outcome": "It gives no free carriers.", "moment_bohr_magnetons": {"cell": 1.0, "in_the_dopant's_sphere": 0.1, "in_its_neighbours'": 0.14}, "undoped_gap_eV": 4.882, "gap_change_eV": 0.013, "conduction_edge": {"shift_eV": 0.003, "weight_kept_percent": 85, "on_the_dopant_percent": 1.7, "split_in_the_majority_spin_between": [{"shift_eV": -0.853, "weight_percent": 13}, {"shift_eV": 0.042, "weight_percent": 85}], "minority_spin_over_majority_eV": -0.077}, "valence_edge": {"shift_eV": -0.01, "weight_kept_percent": 98, "on_the_dopant_percent": 0.1, "minority_spin_over_majority_eV": 0.005}, "gap_between_the_cell's_filled_and_empty_bands_at_the_k_points_run_eV": 0.678, "conduction_band_at_the_level_that_one_electron_for_each_dopant_would_reach": {"slope_over_the_undoped_band's": 0.97, "at_each_pair_of_k_points": [0.92, 0.97, 0.97, 0.97], "with_only_the_seven_nearest_put_down_to_the_array": 0.96, "with_the_array's_own_slowing": 0.95, "weight_kept_percent": 93, "on_the_dopant_percent": 2.1, "mostly_in_its_shell": "s", "on_the_replaced_atom_when_undoped_percent": 0.6}, "scattering_potential_for_electrons_eV_ang3": 38.0, "impurity_bands_in_the_gap": [{"spin": "majority", "mean_eV": 4.14, "range_eV": [4.04, 4.18], "filled_percent": 100, "on_the_dopant_percent": 19, "on_its_neighbours_percent": 30, "can_hold_electrons": 1}], "energies_looked_at_eV": [-1.2, 7.8], "notes": ["The cell's own gap is narrower than that between these edges, since other states lie between them."]}, "TASK, a meta-GGA made for band gaps": {"k_mesh": "3×3×3, through Γ", "spin": "It was started with a moment, and the array's moments are all parallel. An edge's level is the two spins' mean.", "outcome": "It gives no free carriers.", "moment_bohr_magnetons": {"cell": 1.0, "in_the_dopant's_sphere": 0.12, "in_its_neighbours'": 0.12}, "undoped_gap_eV": 5.874, "gap_change_eV": -0.001, "conduction_edge": {"shift_eV": -0.01, "weight_kept_percent": 90, "on_the_dopant_percent": 1.6, "split_in_the_majority_spin_between": [{"shift_eV": -1.363, "weight_percent": 8}, {"shift_eV": 0.022, "weight_percent": 90}], "minority_spin_over_majority_eV": -0.065}, "valence_edge": {"shift_eV": -0.009, "weight_kept_percent": 98, "on_the_dopant_percent": 0.1, "minority_spin_over_majority_eV": 0.005}, "gap_between_the_cell's_filled_and_empty_bands_at_the_k_points_run_eV": 1.219, "conduction_band_at_the_level_that_one_electron_for_each_dopant_would_reach": {"slope_over_the_undoped_band's": 0.94, "at_each_pair_of_k_points": [0.85, 0.95, 0.94, 0.94], "with_only_the_seven_nearest_put_down_to_the_array": 0.92, "with_the_array's_own_slowing": 0.9, "weight_kept_percent": 90, "on_the_dopant_percent": 2.6, "mostly_in_its_shell": "s", "on_the_replaced_atom_when_undoped_percent": 0.6}, "scattering_potential_for_electrons_eV_ang3": 50.0, "impurity_bands_in_the_gap": [{"spin": "majority", "mean_eV": 4.59, "range_eV": [4.52, 4.62], "filled_percent": 100, "on_the_dopant_percent": 20, "on_its_neighbours_percent": 32, "can_hold_electrons": 1}], "energies_looked_at_eV": [-1.2, 8.9], "notes": ["The cell's own gap is narrower than that between these edges, since other states lie between them."]}, "LAK, a meta-GGA made for gaps and bonding": {"k_mesh": "3×3×3, through Γ", "spin": "It was started with a moment, and the array's moments are all parallel. An edge's level is the two spins' mean.", "outcome": "It gives no free carriers.", "moment_bohr_magnetons": {"cell": 1.0, "in_the_dopant's_sphere": 0.1, "in_its_neighbours'": 0.13}, "undoped_gap_eV": 5.366, "gap_change_eV": 0.006, "conduction_edge": {"shift_eV": -0.003, "weight_kept_percent": 89, "on_the_dopant_percent": 1.6, "split_in_the_majority_spin_between": [{"shift_eV": -1.205, "weight_percent": 9}, {"shift_eV": 0.027, "weight_percent": 89}], "minority_spin_over_majority_eV": -0.06}, "valence_edge": {"shift_eV": -0.01, "weight_kept_percent": 98, "on_the_dopant_percent": 0.1, "minority_spin_over_majority_eV": 0.004}, "gap_between_the_cell's_filled_and_empty_bands_at_the_k_points_run_eV": 1.063, "conduction_band_at_the_level_that_one_electron_for_each_dopant_would_reach": {"slope_over_the_undoped_band's": 0.97, "at_each_pair_of_k_points": [0.92, 0.97, 0.97, 0.97], "with_only_the_seven_nearest_put_down_to_the_array": 0.96, "with_the_array's_own_slowing": 0.95, "weight_kept_percent": 94, "on_the_dopant_percent": 2.2, "mostly_in_its_shell": "s", "on_the_replaced_atom_when_undoped_percent": 0.7}, "scattering_potential_for_electrons_eV_ang3": 35.0, "impurity_bands_in_the_gap": [{"spin": "majority", "mean_eV": 4.25, "range_eV": [4.17, 4.28], "filled_percent": 100, "on_the_dopant_percent": 19, "on_its_neighbours_percent": 31, "can_hold_electrons": 1}], "energies_looked_at_eV": [-1.2, 8.3], "notes": ["The cell's own gap is narrower than that between these edges, since other states lie between them."]}, "no_result": {"HSE06": "It wasn't run in this cell."}, "agreement": "The methods agree on the number of free carriers. At the undoped lattice the gap widens in r²SCAN, and changes by no more than 0.01 eV in TASK and LAK."}, "run_times": ["PBEsol relaxation of a doped cell in VASP, 6 runs (72 atoms): 135 to 221 s each on 8 vCPUs (AMD EPYC, Intel Xeon).", "r²SCAN relaxation of a doped cell in VASP, 5 runs (72 to 144 atoms): 286 to 5,162 s each on 32 vCPUs (AMD EPYC, Intel Xeon).", "r²SCAN bands of the doped cell in VASP (144 atoms): 1,895 s on 32 vCPUs (Intel Xeon).", "r²SCAN bands of the undoped cell in VASP (144 atoms): 702 s on 32 vCPUs (AMD EPYC).", "TASK bands of the doped cell in VASP (144 atoms): 1,653 s on 32 vCPUs (AMD EPYC).", "TASK bands of the undoped cell in VASP (144 atoms): 846 s on 32 vCPUs (Intel Xeon).", "LAK bands of the doped cell in VASP (144 atoms): 2,865 s on 32 vCPUs (Intel Xeon).", "LAK bands of the undoped cell in VASP (144 atoms): 927 s on 32 vCPUs (AMD EPYC).", "r²SCAN stress of the doped cell in VASP (144 atoms): 2,801 s on 32 vCPUs (AMD EPYC).", "r²SCAN stress of the undoped cell in VASP (144 atoms): 2,342 s on 32 vCPUs (AMD EPYC)."]}